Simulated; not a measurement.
{"material": "amorphous C₅₀H₅₀ at 1.738 g/cm³", "nominal_atomic_percent": {"C": 50.0, "H": 50.0}, "how_its_cells_were_made": "Learned potentials (NEPs) cooled 6 melts of about 152 atoms (starting temperature 3800 to 4000 K) at 8.3 to 140 K/ps, at the stated density. Of several coolings of each, the amorphous one of lowest energy was annealed by the learned potential PET-MAD. The amorphous ones were 6 from NEP89. VASP, in r²SCAN+rVV10 without spin, then relaxed each glass's atoms at 0 K. Springs hindered gas molecules from forming while it was hot. The density is an input. So fast a quench leaves far more dangling bonds than a real film has, and the composition may really crystallise or unmix.", "remarks": ["Some of these results are doubtful; see the notes after them."], "cells": 6, "density": {"method": "It's an input.", "g_per_cm3": 1.74}, "pressure": {"method": "The static pressure at that density, in r²SCAN+rVV10 by our DFT code.", "known_error": "It was within 1.5 GPa of VASP's in 19 films. It depends on the quench, and isn't a prediction of a deposited film's stress.", "gpa": 8.2}, "thermal_conductivity": {"method": "Calculated by the harmonic theory of Allen and Feldman, in r²SCAN+rVV10 without spin, by our plane-wave PAW DFT code. That relaxed each cell's atoms again at its volume, to 0.003 eV/Å, and found its force constants by perturbation theory, at 500 eV and the k-point (¼, ¼, ¼). They were interpolated to 4×4×4 wavevectors, with the long-ranged forces of the Born charges. Those forces are left out in cells 1, 3 and 6, where the filled and empty levels at that k-point, which may be a defect's, lie within 0.5 eV, and the levels there are smeared by 0.05 eV. A mode's diffusivity sums its couplings to the others by the heat flux, and we gave that sum's delta function a Gaussian's standard deviation of 2.4 to 2.5 meV, which is four spacings of the lower half of the modes. The modes have Bose–Einstein statistics, and the structure is frozen at every temperature. Anharmonicity, the long free paths of sound waves, any electrons' heat and a film's interfaces are left out.", "known_error": "It failed its check, and can read far too low. For 17 films of silicon nitride, silicon and carbon at room temperature, it gave a median 0.7 of the measured value, and 0.4 to 1.0 for eight in ten. It told them apart no better than one constant does. Hydrogenated silicon came out at a third of the measured value, and a bulk diamond-like carbon at under a tenth. Three carbon films read 0.8 to 1.5 at room temperature, and 0.4 to 0.9 at 100 K.", "numerical_tests": "In tests on ten networks' cells, more k-points moved the value at 300 K by 1% or less, and the Born charges' forces by up to 3%. Twice the atoms raised silicon's by 11%. VASP's force constants, with our own sum, agreed within about 1% in one cell.", "cautions": ["Some of these results are doubtful; see the notes after them."], "at_300_k_w_per_m_k": 0.878, "its_standard_error_over_the_cells": 0.03, "by_cell_at_300_k_w_per_m_k": {"1": 0.89, "2": 0.993, "3": 0.775, "4": 0.806, "5": 0.899, "6": 0.905}, "thermal_diffusivity_at_300_k_mm2_per_s": 0.463, "by_temperature_w_per_m_k": {"100 K": 0.358, "150 K": 0.536, "200 K": 0.676, "250 K": 0.788, "300 K": 0.878, "400 K": 1.01, "500 K": 1.11, "600 K": 1.17}, "notes_on_the_results": {"cautions": ["In cell 1, some interpolated modes away from Γ are imaginary, and are left out."]}}, "minimum_thermal_conductivity": {"method": "Cahill and Pohl's formula, for comparison, with the speeds of sound from Voigt's averages of VASP's r²SCAN+rVV10 elastic constants. For those a learned potential proposed how the ions follow a strain.", "known_error": "For 17 films, the value at 300 K was a median 0.75 of the measured one, and 0.55 to 1.5 for eight in ten. It told them apart no better than one constant does.", "longitudinal_and_transverse_speeds_km_per_s": [9.05, 4.74], "at_300_k_w_per_m_k": 1.9, "at_high_temperature_w_per_m_k": 3.0}, "thermodynamics": {"method": "Our harmonic sums over the same r²SCAN+rVV10 modes of our DFT code, at constant volume.", "known_error": "They weren't checked against measurements. They leave out anharmonicity, expansion, the glass transition and the configurational entropy.", "heat_capacity_j_per_g_k": {"100 K": 0.268, "150 K": 0.471, "200 K": 0.674, "250 K": 0.881, "300 K": 1.09, "400 K": 1.5, "500 K": 1.84, "600 K": 2.13}, "vibrational_entropy_at_300_k_j_per_k_and_mole_of_atoms": 5.27, "zero_point_energy_mev_per_atom": 240.0}, "vibrations": {"method": "Our sums over the same harmonic r²SCAN+rVV10 modes and Allen–Feldman diffusivities of our DFT code, with the cells pooled. A participation ratio is 1 where all atoms share a mode's energy equally.", "known_error": "They weren't checked against measurements. In four cells of various glasses, VASP's wavenumbers agreed within about 5 cm⁻¹ (root mean square). So small a cell describes the lowest band poorly, and overstates a localised mode's participation ratio.", "columns": ["per cent of the modes", "their mean diffusivity in mm²/s", "per cent of the conductivity at 300 K", "their mean participation ratio at Γ", "per cent of the infrared intensity at Γ, by the Born charges of cells 2, 4 and 5"], "by_wavenumber_per_cm": {"0 to 200": [5.1, 0.925, 34.8, 0.28, 0.4], "200 to 400": [10.2, 0.539, 35.3, 0.33, 2.1], "400 to 600": [9.0, 0.397, 17.4, 0.35, 4.3], "600 to 800": [7.6, 0.269, 6.7, 0.26, 4.9], "800 to 1000": [10.0, 0.164, 3.2, 0.23, 13.0], "1000 to 1200": [11.5, 0.113, 1.5, 0.22, 8.7], "1200 to 1400": [16.0, 0.087, 0.8, 0.18, 13.2], "1400 to 1600": [11.2, 0.048, 0.2, 0.11, 16.2], "1600 to 1800": [2.6, 0.016, 0.0, 0.04, 6.2], "2800 to 3000": [0.9, 0.002, 0.0, 0.01, 3.4], "3000 to 3200": [11.8, 0.004, 0.0, 0.02, 21.6], "3200 to 3400": [3.9, 0.002, 0.0, 0.01, 5.5], "3400 to 3600": [0.1, 0.0, 0.0, 0.01, 0.4]}}, "dielectric_response": {"method": "Perturbation theory in r²SCAN+rVV10 by our DFT code, on a shifted 2×2×2 mesh, with the ions' part from the harmonic modes at Γ. One soft mode can dominate that part in a cell, so these are medians over cells 2, 4 and 5.", "known_error": "These weren't checked against measurements, and defect levels in a quenched cell's gap can inflate them. In 16 cells the electronic constant was a median 7% above that of a method in VASP, and the static one 11%.", "electronic_dielectric_constant": 4.16, "static_dielectric_constant": 4.35, "mean_born_charges_e": {"C": -0.02, "H": 0.02}}, "notes_on_the_results": {"remarks": ["The cells together hold free molecules, which a real film might lose: 1 C2H6, 1 CH4."]}, "run_times": ["r²SCAN+rVV10 relaxation, perturbation theory and Allen–Feldman sums in our DFT code, 3 runs (152 atoms): 641 to 678 s each on 16 vCPUs (AMD EPYC).", "r²SCAN+rVV10 relaxation, perturbation theory with a field and Allen–Feldman sums in our DFT code, 3 runs (152 atoms): 650 to 718 s each on 16 vCPUs (AMD EPYC)."]}